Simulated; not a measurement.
{"series": "recombinative desorption, as the site's atoms change (reaction: CH₃* + H* → CH₄(g); crystal: Si; face: (001)-2×1; cover of the other sites: none; site: neighbouring atoms of two dimers in one row)", "what_changes": "the site's atoms", "about": "These values are gathered from the members' own records, and the series may have further members that aren't given here. A pair of members is compared in the methods that have both. The methods disagree on it if two put it in opposite orders, each by more than any stated margin, and it's otherwise too close to tell if one is within that margin. Signs are counted likewise. A percentage is null where the mean size is within the margin. Agreement between methods doesn't show that they're right.", "quantities": [{"quantity": "the barrier from the lowest earlier minimum on the surface to the saddle, in eV", "methods_and_checks": ["Plane-wave PAW DFT on slabs in the DFT code, with no zero-point terms. A learned potential proposed the structures, r²SCAN+rVV10 converged them, and any other method is a single point on those. This sort of step missed our check against measurements. Against 6 measured barriers to the desorption of H₂ from Si, Ge and diamond, and of HCl and HBr from Ge, with zero-point terms added and the lowest of our mechanisms for each, r²SCAN+rVV10 was off by 0.33 eV on average (15% of their mean size), and too high in 4. On the same structures the error was 0.34 eV (15%) in HSE06-D3(BJ), 0.43 eV (19%) in rev-vdW-DF2, 0.49 eV (21%) in RPBE. Of 8 differences over 0.3 eV between those cases, r²SCAN+rVV10 had the right sign in 8, and was off by 0.63 eV (39%) on average. Most of the references rest on desorption peaks with an assumed prefactor, and are uncertain by about 15%. The largest misses, on diamond, are each for one mechanism. RPBE has no dispersion term, so can put a state that dispersion binds, as it does a large adsorbed molecule, far too high. The methods' agreement is therefore also counted without it."], "members": [{"member": "at neighbouring atoms of two dimers in one row (Ge–CH₃ and Ge–H)", "r²SCAN+rVV10": 2.36, "HSE06-D3(BJ)": 2.39, "rev-vdW-DF2": 1.93, "RPBE": 2.01}, {"member": "at neighbouring atoms of two dimers in one row (Si–CH₃ and Ge–H)", "r²SCAN+rVV10": 2.59, "HSE06-D3(BJ)": 2.59, "rev-vdW-DF2": 2.18, "RPBE": 2.26}, {"member": "at neighbouring atoms of two dimers in one row (Si–CH₃ and Si–H)", "r²SCAN+rVV10": 2.88, "HSE06-D3(BJ)": 2.83, "rev-vdW-DF2": 2.49, "RPBE": 2.55}], "agreement": {"margin": 0.03, "all methods but RPBE": {"on_each_member's_sign": {"agree": 3, "disagree": 0}, "on_each_pair's_order": {"agree": 3, "disagree": 0}}, "all methods": {"on_each_member's_sign": {"agree": 3, "disagree": 0}, "on_each_pair's_order": {"agree": 3, "disagree": 0}}, "HSE06-D3(BJ) against r²SCAN+rVV10": {"on_each_member's_sign": {"agree": 3, "disagree": 0}, "on_each_pair's_order": {"agree": 3, "disagree": 0}, "mean_difference": -0.00667, "mean_absolute_difference_as_percent_of_the_mean_size": 1.0, "mean_absolute_difference_in_changes_between_members_as_percent_of_their_mean_size": 15.4}, "rev-vdW-DF2 against r²SCAN+rVV10": {"on_each_member's_sign": {"agree": 3, "disagree": 0}, "on_each_pair's_order": {"agree": 3, "disagree": 0}, "mean_difference": -0.41, "mean_absolute_difference_as_percent_of_the_mean_size": 15.7, "mean_absolute_difference_in_changes_between_members_as_percent_of_their_mean_size": 7.7}, "RPBE against r²SCAN+rVV10": {"on_each_member's_sign": {"agree": 3, "disagree": 0}, "on_each_pair's_order": {"agree": 3, "disagree": 0}, "mean_difference": -0.337, "mean_absolute_difference_as_percent_of_the_mean_size": 12.9, "mean_absolute_difference_in_changes_between_members_as_percent_of_their_mean_size": 3.8}}}, {"quantity": "the largest rise on the whole way from the reactants to the products, any desorption included, in eV", "methods_and_checks": ["Plane-wave PAW DFT on slabs in the DFT code, with no zero-point terms. A learned potential proposed the structures, r²SCAN+rVV10 converged them, and any other method is a single point on those. This sort of step missed our check against measurements. Against 6 measured barriers to the desorption of H₂ from Si, Ge and diamond, and of HCl and HBr from Ge, with zero-point terms added and the lowest of our mechanisms for each, r²SCAN+rVV10 was off by 0.33 eV on average (15% of their mean size), and too high in 4. On the same structures the error was 0.34 eV (15%) in HSE06-D3(BJ), 0.43 eV (19%) in rev-vdW-DF2, 0.49 eV (21%) in RPBE. Of 8 differences over 0.3 eV between those cases, r²SCAN+rVV10 had the right sign in 8, and was off by 0.63 eV (39%) on average. Most of the references rest on desorption peaks with an assumed prefactor, and are uncertain by about 15%. The largest misses, on diamond, are each for one mechanism. RPBE has no dispersion term, so can put a state that dispersion binds, as it does a large adsorbed molecule, far too high. The methods' agreement is therefore also counted without it."], "members": [{"member": "at neighbouring atoms of two dimers in one row (Ge–CH₃ and Ge–H)", "r²SCAN+rVV10": 2.36, "HSE06-D3(BJ)": 2.39, "rev-vdW-DF2": 1.93, "RPBE": 2.01}, {"member": "at neighbouring atoms of two dimers in one row (Si–CH₃ and Ge–H)", "r²SCAN+rVV10": 2.59, "HSE06-D3(BJ)": 2.59, "rev-vdW-DF2": 2.18, "RPBE": 2.26}, {"member": "at neighbouring atoms of two dimers in one row (Si–CH₃ and Si–H)", "r²SCAN+rVV10": 2.88, "HSE06-D3(BJ)": 2.83, "rev-vdW-DF2": 2.49, "RPBE": 2.55}], "agreement": {"margin": 0.03, "all methods but RPBE": {"on_each_member's_sign": {"agree": 3, "disagree": 0}, "on_each_pair's_order": {"agree": 3, "disagree": 0}}, "all methods": {"on_each_member's_sign": {"agree": 3, "disagree": 0}, "on_each_pair's_order": {"agree": 3, "disagree": 0}}, "HSE06-D3(BJ) against r²SCAN+rVV10": {"on_each_member's_sign": {"agree": 3, "disagree": 0}, "on_each_pair's_order": {"agree": 3, "disagree": 0}, "mean_difference": -0.00667, "mean_absolute_difference_as_percent_of_the_mean_size": 1.0, "mean_absolute_difference_in_changes_between_members_as_percent_of_their_mean_size": 15.4}, "rev-vdW-DF2 against r²SCAN+rVV10": {"on_each_member's_sign": {"agree": 3, "disagree": 0}, "on_each_pair's_order": {"agree": 3, "disagree": 0}, "mean_difference": -0.41, "mean_absolute_difference_as_percent_of_the_mean_size": 15.7, "mean_absolute_difference_in_changes_between_members_as_percent_of_their_mean_size": 7.7}, "RPBE against r²SCAN+rVV10": {"on_each_member's_sign": {"agree": 3, "disagree": 0}, "on_each_pair's_order": {"agree": 3, "disagree": 0}, "mean_difference": -0.337, "mean_absolute_difference_as_percent_of_the_mean_size": 12.9, "mean_absolute_difference_in_changes_between_members_as_percent_of_their_mean_size": 3.8}}}, {"quantity": "the reaction energy, in eV", "methods_and_checks": ["Plane-wave PAW DFT on slabs in the DFT code, with no zero-point terms. A learned potential proposed the structures, r²SCAN+rVV10 converged them, and any other method is a single point on those. This sort of step missed our check against measurements. Against 6 measured barriers to the desorption of H₂ from Si, Ge and diamond, and of HCl and HBr from Ge, with zero-point terms added and the lowest of our mechanisms for each, r²SCAN+rVV10 was off by 0.33 eV on average (15% of their mean size), and too high in 4. On the same structures the error was 0.34 eV (15%) in HSE06-D3(BJ), 0.43 eV (19%) in rev-vdW-DF2, 0.49 eV (21%) in RPBE. Of 8 differences over 0.3 eV between those cases, r²SCAN+rVV10 had the right sign in 8, and was off by 0.63 eV (39%) on average. Most of the references rest on desorption peaks with an assumed prefactor, and are uncertain by about 15%. The largest misses, on diamond, are each for one mechanism. RPBE has no dispersion term, so can put a state that dispersion binds, as it does a large adsorbed molecule, far too high. The methods' agreement is therefore also counted without it."], "members": [{"member": "at neighbouring atoms of two dimers in one row (Ge–CH₃ and Ge–H)", "r²SCAN+rVV10": 0.88, "HSE06-D3(BJ)": 0.81, "rev-vdW-DF2": 0.38, "RPBE": 0.04}, {"member": "at neighbouring atoms of two dimers in one row (Si–CH₃ and Ge–H)", "r²SCAN+rVV10": 1.32, "HSE06-D3(BJ)": 1.23, "rev-vdW-DF2": 0.84, "RPBE": 0.49}, {"member": "at neighbouring atoms of two dimers in one row (Si–CH₃ and Si–H)", "r²SCAN+rVV10": 1.77, "HSE06-D3(BJ)": 1.67, "rev-vdW-DF2": 1.35, "RPBE": 1.0}], "agreement": {"margin": 0.03, "all methods but RPBE": {"on_each_member's_sign": {"agree": 3, "disagree": 0}, "on_each_pair's_order": {"agree": 3, "disagree": 0}}, "all methods": {"on_each_member's_sign": {"agree": 3, "disagree": 0}, "on_each_pair's_order": {"agree": 3, "disagree": 0}}, "HSE06-D3(BJ) against r²SCAN+rVV10": {"on_each_member's_sign": {"agree": 3, "disagree": 0}, "on_each_pair's_order": {"agree": 3, "disagree": 0}, "mean_difference": -0.0867, "mean_absolute_difference_as_percent_of_the_mean_size": 6.5, "mean_absolute_difference_in_changes_between_members_as_percent_of_their_mean_size": 3.4}, "rev-vdW-DF2 against r²SCAN+rVV10": {"on_each_member's_sign": {"agree": 3, "disagree": 0}, "on_each_pair's_order": {"agree": 3, "disagree": 0}, "mean_difference": -0.467, "mean_absolute_difference_as_percent_of_the_mean_size": 35.3, "mean_absolute_difference_in_changes_between_members_as_percent_of_their_mean_size": 9.0}, "RPBE against r²SCAN+rVV10": {"on_each_member's_sign": {"agree": 3, "disagree": 0}, "on_each_pair's_order": {"agree": 3, "disagree": 0}, "mean_difference": -0.813, "mean_absolute_difference_as_percent_of_the_mean_size": 61.5, "mean_absolute_difference_in_changes_between_members_as_percent_of_their_mean_size": 7.9}}}]}